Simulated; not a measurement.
{"formula": "NdNiGa", "space_group": "Pnma", "property": "optical response and colour of a metal", "method": {"name": "r²SCAN", "program": "our DFT code", "known_error": "In our tests on 21 metals, its reflectance near 633 nm missed the measured one by 4 percentage points in the median, but by 19 to 28 in copper, TiN and AuAl₂, and in an earlier test by 38 in VN."}, "notes": ["The spectrum is that of independent particles, without local fields or spin–orbit coupling. The free electrons' damping isn't calculated, but taken as 0.1 eV. The transitions between bands are smeared by 0.1 eV, and their lifetimes, which would smooth peaks and dips, are left out.", "A reflectance is a flat surface's at normal incidence, and the colour is that of its mirror reflection in daylight. They and ε are means over polarisations. The film is free-standing and has that mean ε, and the sunlight is AM1.5G. The sphere is far smaller than the wavelength, and a value for a range is a mean over photon energy. The dip is the lowest clear local minimum from 390 to 750 nm, and its place is only rough.", "The 4f electrons of Nd are held in the core, so every transition from or to them is missing.", "The lowest plasmon is taken as the first energy at which ε₁ rises through zero with an ε₂ under 2, or under 5 if that zero is sharp. The strongest peak of energy loss can lie far higher. Over 8 eV ε₁ often grazes zero, so the plasmon can be many eV wide, and another zero could have counted. Its energy hasn't been tested against measurement.", "The remaining notes are on the crystal's structure and ground state.", "Nd is calculated as trivalent, with its 4f electrons held in the core, so their moment and levels are left out. Its PAW file is pslibrary's, regenerated with an added f projector that was set by agreement with VASP."], "structure": {"cell": {"a": 7.366, "b": 4.533, "c": 6.792}, "sites": [["Nd", "4c", 0.0317, 0.25, 0.183], ["Ni", "4c", 0.351, 0.25, 0.9249], ["Ga", "4c", 0.185, 0.25, 0.6092]], "relaxed_in": "r²SCAN", "starting_structure": "a calculated one from the Materials Project"}, "values": {"unscreened_plasma_energy_of_free_electrons_eV": 2.82, "polarisation_of_plasmon_and_onset": "none, as they are those of the mean ε", "lowest_plasmon_eV": 13.81, "interband_onset_eV": null, "reflectance_percent": {"450 nm": 49, "550 nm": 53, "633 nm": 52, "650 nm": 51}, "permittivity_at_633_nm": {"ε1": 5.0, "ε2": 21}, "dip_in_reflectance": {"wavelength_nm": 420, "reflectance_percent": 47}, "interband_ε2": {"0.5 eV": 64, "0.75 eV": 39, "1 eV": 32, "1.25 eV": 22, "1.5 eV": 20, "2 eV": 21, "3 eV": 14, "5 eV": 7.5}, "colour_CIELAB": {"L*": 78, "a*": -2, "b*": 3, "C*": 4}, "sunlight_absorbed_by_an_opaque_piece_percent": 45, "daylight_through_a_10_nm_film_percent": 22, "width_of_hyperbolic_range_eV": 0.0, "absorption_of_a_small_sphere_in_water_um2_per_um3": {"400 to 700 nm": 15, "700 to 1350 nm": 5.8}, "mean_interband_ε2_from_800_to_2500_nm": 32}, "ground_state": {"method": "r²SCAN", "program": "our DFT code", "energy_above_hull_meV_per_atom": 0, "magnetic_order_without_4f_moments": "none"}, "notes_on_the_results": {"notes": ["The free electrons' plasma energy is 2.82 eV (2.8 along a, 2.9 along b and 2.8 along c). The mean ε₁ first rises through zero at 1.31 eV, but with an ε₂ of 22 that is too damped to count as a plasmon. The lowest zero that is sharp, or has little loss, is the plasmon at 13.81 eV.", "The mean ε₂ of the transitions between bands is already over 1 at 0.3 eV, the lowest energy that is looked at, so no onset is given. A clear window, in which it stays under 1 just above the plasmon, is looked for only where the plasmon lies under 5 eV.", "At 633 nm, by axis, ε is −0.25 + 18i along a, 8.0 + 23i along b and 7.2 + 22i along c.", "The absorption of a small sphere of it in water has no strong, clear peak between 0.5 and 5 eV, but rises to 68 μm² per μm³ by 5 eV. The sphere's plasmon needs ε₁ near −3.5 and a small ε₂.", "From 1.15 eV to 3.22 eV, ε₁ is negative for one polarisation and positive for another, and that is the widest of several such stretches. But to count as hyperbolic it has to be larger in size than ε₂ in both, and no such range is 0.05 eV wide. Within that stretch it comes nearest at 1.44 eV, where ε is −4.5 + 24i along a, 9.2 + 16i along b and 2.6 + 20i along c."]}, "run_times": {"this_property": ["Our DFT code, r²SCAN single point with independent-particle optics (12 atoms, 280 k-points, 106 empty bands): 52 min on 4 vCPUs (AMD EPYC)."]}}